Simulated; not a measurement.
{"formula": "Mg2FeIrGe2", "space_group": "Ibam", "property": "plasma frequency and Fermi velocity", "method": {"name": "r²SCAN", "program": "The DFT code and BoltzTraP2 26.3.1", "known_error": "In our tests on 28 metals, its plasma frequencies missed the measured ones by 13% in the median and were mostly too high, most of all in the magnets Fe and FeSn, at 1.7 and 2.6 times the measured."}, "notes": ["BoltzTraP2 interpolated the bands from 3128 irreducible k-points. The sums over the Fermi surface are at 300 K, without spin–orbit coupling, averaged over magnetic domains. The plasma frequency is Drude's, unscreened. All electrons are taken to have one mean free path λ, which isn't calculated. Correlations that make electrons heavier are left out.", "These are the figures of the magnetic order that is given, and can change much with that order.", "The remaining notes are on the crystal's structure and ground state.", "r²SCAN puts the magnetic metals Cr, Fe and Co too low in energy beside many of their compounds, so one that has been made can seem unstable, most of all where that element is among its competing phases.", "r²SCAN can give a metal moments that are too large, or that the real one lacks, and can choose the wrong order."], "values": {"plasma_frequency_eV": 1.64, "rms_fermi_velocity_1e5_m_per_s": 3.0, "resistivity_times_mean_free_path_1e-16_ohm_m2": 59.0, "lowest_plasma_frequency_eV": 1.33, "highest_plasma_frequency_eV": 1.9, "resistivity_times_mean_free_path_along_best_axis_1e-16_ohm_m2": 44.8, "resistivity_times_mean_free_path_along_worst_axis_1e-16_ohm_m2": 89.1}, "structure": {"cell": {"a": 5.532, "b": 12.602, "c": 5.73}, "sites": [["Mg", "8j", 0.2382, 0.3383, 0], ["Fe", "4a", 0, 0, 0.25], ["Ir", "4b", 0.5, 0, 0.25], ["Ge", "8j", 0.2371, 0.1212, 0]], "relaxed_in": "r²SCAN", "starting_structure": "a calculated one from the Alexandria database"}, "ground_state": {"method": "r²SCAN", "program": "dft", "energy_above_hull_meV_per_atom": 76, "magnetic_order": "antiferromagnetic"}, "notes_on_the_results": {"notes": ["The plasma frequency is 1.90 eV along c, 1.64 along a and 1.33 along b, with a root mean square of 1.64. On their own k-mesh, these sums have 0.19 states per eV and atom at the Fermi level.", "The resistivity times λ is 44.8 × 10⁻¹⁶ Ω m² along c, 57.6 along a and 89.1 along b, with a harmonic mean of 59.0."]}, "run_times": {"this_property": ["r²SCAN single point with band energies, 17 runs (24 atoms, 240 k-points, spin-polarised): from 67 s (bands at 57 k-points) to 4.7 min (bands at 447 k-points) on 16 vCPUs (AMD EPYC), summing to 57 min.", "BoltzTraP2, band interpolation and Boltzmann transport, 5 runs (24 atoms, 16 bands): from 3 s (57 irreducible k-points) to 57 s (3,128 irreducible k-points) on 4 vCPUs (Intel Xeon), summing to 74 s.", "Together these used 15 vCPU-hours."]}}